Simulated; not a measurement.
{"formula": "Sr2FeWO6", "space_group": "P-1", "property": "orbital make-up of the electronic states", "method": {"name": "r²SCAN+U (U = 2.5 eV on Fe and 3 eV on W), with Löwdin's projections of the states", "program": "our DFT code", "known_error": "In our tests on eleven compounds of Cr to Ni, VASP's U, which acts on other orbitals than our DFT code's, gave the d states 1 to 9 points more of the valence edge, in one made the lowest empty state another band's, and moved the d states' centre up by up to 0.4 eV and the anion's p down by up to 0.6 in the five where those were compared, while another choice of orbitals often changes a share by 10 to 60% of itself."}, "notes": ["Our DFT code projects the states on free atoms' orbitals, made orthogonal by Löwdin's method, and our own script averages over energy, so counts and shares are approximate.", "A shell's centre is the mean energy of the middle 80% of its filled states, over all its element's atoms, and its marks are the means around their 10% and 90% points. Its count includes its share of the bonds, so a formally empty shell has one too.", "What a shell has below the lowest energy that is counted, as in the 2s bands of N, O and F, is left out, so its count can be short.", "Energies are from the valence-band top, and states are counted down to −12 eV. A shell may have gaps between its marks, so its centre is a mean and needn't be a level. Weight in a distant band can pull a mark far out, and the centre too.", "The U lowers the filled states of the shell that it acts on and raises the empty ones, so these figures depend on its size.", "The shares of the highest filled and the lowest empty state are means over any states that are degenerate with them. Those within 0.3 eV can differ, since a flatter band nearby can outweigh that state.", "The rest of the states lies in shells that aren't named, such as most elements' outer s, or in no orbital, as between the atoms. Most metals' empty p shells aren't projected on, so their neighbours' counts and shares take in part of that weight.", "The empty d shell of Sr is projected on for the shares, and not for the counts.", "The d shell of Sr is wide enough to take in part of the neighbours' states, so its weight in the filled states can be too high.", "These states are calculated without spin–orbit coupling, which would split W 5d.", "The remaining notes are on the crystal's structure and ground state.", "In our tests on oxides, the gap in r²SCAN with a U missed measured ones by 0.5 eV on average, and was about as often too wide as too narrow.", "r²SCAN+U can choose the wrong magnetic order, or give one to a crystal that really has none.", "With a U, an order of the d orbitals can distort a crystal far more than it really does."], "caution": "The crystal's structure or ground state is in some doubt; see the notes after the results.", "values": {"filled_shells": {"Fe 3d": {"electrons_per_atom": 6.1, "centre_eV": -3.57, "lower_mark_eV": -6.4, "upper_mark_eV": -0.4}, "W 5d": {"electrons_per_atom": 3.0, "centre_eV": -6.04, "lower_mark_eV": -7.0, "upper_mark_eV": -4.3}, "O 2p": {"electrons_per_atom": 5.1, "centre_eV": -4.08, "lower_mark_eV": -6.6, "upper_mark_eV": -2.2}}, "shares_within_0.3_eV_of_the_valence_band_top_percent": {"Fe 3d": 82, "O 2p": 12, "W 5d": 4, "Sr 4d": 1, "the rest": 1}, "shares_within_0.3_eV_of_the_conduction_band_bottom_percent": {"W 5d": 56, "O 2p": 20, "Fe 3d": 13, "Sr 4d": 6, "the rest": 4}, "shares_of_the_highest_filled_state_percent": {"Fe 3d": 83, "O 2p": 13, "W 5d": 3, "Sr 4d": 1, "the rest": 1}, "shares_of_the_lowest_empty_state_percent": {"W 5d": 60, "Fe 3d": 15, "O 2p": 14, "Sr 4d": 8, "the rest": 4}}, "structure": {"cell": {"a": 5.563, "b": 5.621, "c": 8.093, "alpha": 90.31, "beta": 90.75, "gamma": 90.05}, "sites": [["Sr", "2i", 0.0021, 0.5013, 0.2501], ["Sr", "2i", 0.4978, 0.9963, 0.2497], ["Fe", "1a", 0, 0, 0], ["Fe", "1h", 0.5, 0.5, 0.5], ["W", "1b", 0, 0, 0.5], ["W", "1e", 0.5, 0.5, 0], ["O", "2i", 0.0045, 0.9685, 0.2635], ["O", "2i", 0.2014, 0.7209, 0.5184], ["O", "2i", 0.217, 0.3002, 0.0078], ["O", "2i", 0.2798, 0.1956, 0.491], ["O", "2i", 0.3029, 0.7759, 0.9806], ["O", "2i", 0.493, 0.5313, 0.2364]], "relaxed_in": "r²SCAN+U (U = 2.5 eV on Fe and 3 eV on W)", "starting_structure": "a calculated one from the Materials Project"}, "ground_state": {"method": "r²SCAN+U", "program": "our DFT code", "energy_above_hull_meV_per_atom": 0, "magnetic_order": "antiferromagnetic"}, "notes_on_the_results": {"notes": ["The remaining notes are on the crystal's structure and ground state.", "The crystal's relaxation began in space group C2/m with 20 atoms in the primitive cell, and didn't keep that symmetry.", "The lowest calculated mixture of competing phases rests on the fitted energy of Fe, with which that metal's compounds are usually off by 0.1 eV for each of its atoms, and seldom by over 0.3. Alloys and other metal-rich compounds of Fe are left out in r²SCAN+U, and one of them might lower the mixture.", "The electrons with a U may settle in several states, and this is the lowest that a search found in this cell."]}, "run_times": {"this_property": ["Our DFT code, r²SCAN+U single point with density of states, 2 runs (40 atoms, 45 k-points, 360-point k-mesh for the density of states, spin-polarised): 4.3 to 6.5 min each on 16 vCPUs (AMD EPYC).", "Of these, the runs added for the analysis of the shells (methods run: r²SCAN+U) used 68 vCPU-minutes.", "Of these, the runs added for the analysis of the band edges (methods run: r²SCAN+U) used 1.7 vCPU-hours.", "A calculation may also rest on runs that weren't added for it."]}}